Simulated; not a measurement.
{"formula": "Mg2Ni3Ga", "space_group": "R-3m", "property": "relaxed structure and formation energy", "method": {"name": "r²SCAN", "program": "dft", "known_error": "On alloys and other crystals with few anions or none in our tests, it missed measured formation enthalpies by 0.05 eV per atom and volumes by 1.5% on average. Its competing phases and elements may have used any of our builds. Put on one zero, their energies agreed within 0.13 meV per atom in nine of ten, but about one magnetic run in fifty ended in another state."}, "notes": ["A learned potential took the relaxation's first steps, and DFT finished it. No distortion of lower symmetry was looked for, except any that an order of spins or orbitals brings, so the crystal may be unstable against one.", "The hull is built from a list of measured and predicted phases of these elements, in the same method. Most of those were relaxed by a learned potential and then loosely by DFT, which in a few left the potential's cell as it was.", "In our tests the cohesive energies of 22 transition metals missed by 0.4 eV per atom on average, and a compound carries its elements' errors in proportion.", "The states at the Fermi level are averaged over about 0.1 eV.", "The formation energy is relative to hcp Mg, ferromagnetic fcc Ni and α-Ga."], "caution": "Some of these results are doubtful; see the notes after them.", "structure": {"cell": {"a": 4.971, "c": 11.385}, "sites": [["Mg", "6c", 0, 0, 0.3766], ["Ni", "9d", 0.5, 0, 0.5], ["Ga", "3a", 0, 0, 0]], "relaxed_in": "r²SCAN", "before_relaxation": {"source": "a calculated one from the Open Quantum Materials Database", "space_group": "R-3m", "cell": {"a": 5.024, "c": 11.471}, "sites": [["Mg", "6c", 0, 0, 0.3764], ["Ni", "9d", 0.5, 0, 0.5], ["Ga", "3a", 0, 0, 0]]}}, "values": {"formation_energy_eV_per_atom": -0.327, "energy_above_hull_meV_per_atom": 0, "cohesive_energy_eV_per_atom": 3.7, "band_gap_eV": 0.0, "states_at_fermi_level_per_eV_per_atom": 0.38, "unenhanced_sommerfeld_coefficient_mJ_per_K2_per_mol_of_atoms": 0.89, "density_g_per_cm3": 6.02, "volume_Å3_per_atom": 13.53, "magnetic_order": "none", "dimensions_of_bonding": 3, "is_polar": false, "nearest_neighbours_Å": {"Ni–Ga": 2.38, "Mg–Ni": 2.79}, "neighbours": {"Mg": "9 Ni (3 at 2.79 and 6 at 2.86 Å), 4 Mg (1 at 2.81 and 3 at 3.03 Å) and 3 Ga at 2.91 Å", "Ni": "2 Ga at 2.38 Å, 4 Ni at 2.49 Å and 6 Mg (2 at 2.79 and 4 at 2.86 Å) [icosahedron]", "Ga": "6 Ni at 2.38 Å and 6 Mg at 2.91 Å [icosahedron]"}, "lowest_mixture_of_other_formulas": [{"formula": "Mg4Ni5Ga3", "space_group": "Amm2", "share_of_atoms": 0.667, "formation_energy_eV_per_atom": -0.355, "structure_is_from": "our own calculations"}, {"formula": "MgNi2", "space_group": "P6_3/mmc", "share_of_atoms": 0.333, "formation_energy_eV_per_atom": -0.167, "structure_is_from": "the Materials Project"}], "energy_above_that_mixture_meV_per_atom": -34}, "notes_on_the_results": {"notes": ["Another structure of this formula, one built by analogy with a form of Mg₂Cu₃Ga, in space group P6_3/mmc, lies 2 meV per atom above the crystal, which counts as a tie, and has nearly the same volume.", "The relaxed crystal is itself among the listed phases, one from OQMD.", "No lower state came from starting with parallel spins."]}, "run_times": {"relaxation_and_ground_state": ["The learned potential PET-OMat, first guess at the structure, which DFT may not use (6 atoms): 9 s on 4 vCPUs (AMD EPYC).", "r²SCAN single point, 5 runs (6 atoms): from 7 s (432 k-points, light settings) to 11 s (11×11×11 k-mesh) on 4 vCPUs (AMD EPYC), summing to 45 s.", "r²SCAN relaxation (6 atoms, 8×8×8 k-mesh, 6 steps): 14 s on 4 vCPUs (AMD EPYC).", "r²SCAN single point with band energies (6 atoms, 8×8×8 k-mesh, bands at 278 k-points): 12 s on 4 vCPUs (AMD EPYC).", "Together these used 5.3 vCPU-minutes."]}}